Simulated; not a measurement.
{"formula": "Ti2C", "space_group": "Fd-3m", "property": "lattice thermal conductivity", "of": {"temperature_K": 600}, "method": {"name": "the phonons' Boltzmann equation with three-phonon, four-phonon and isotope scattering but none by electrons, and wave-like tunnelling between branches, on forces from r²SCAN", "program": "The DFT code, phono3py 4.13 and FourPhonon 1.3, with our own scripts for the force constants", "known_error": "In our test on six metals, against the lattice's part in published calculations that have the electrons' scattering, three came within 15% and three were about 2 to 4 times too high, and four carbides and nitrides that we checked for their high values were 4 to 9 times too high."}, "notes": ["The conductivity is a mean over directions, for the perfect lattice as it is at 0 K, whether or not that survives to this temperature.", "The force constants were fitted to the forces in 48 randomly displaced supercells, without the long-range forces of Born charges, which need a gap.", "In r²SCAN the crystal has no gap, or one of under 0.1 eV. Heat that electrons carry, which is most of a good metal's, is left out, and so is their scattering of phonons. In our test, InAs, InSb and black phosphorus, whose calculated gaps are under 0.1 eV, came within 13% of their measured conductivities. Cu, TiC and θ-TaN came within 15% of the lattice's part in published calculations that have that scattering, but W was 4 times as high. Al was about 2 to 3.5 times as high as published even without it.", "The strongest bonds set the cubic forces' share, which says little of a loosely held atom.", "The carriers' medians are weighted by the heat that each mode carries, and that of the free path needn't be the product of the other two. These medians follow whichever modes still carry the heat, so more scattering can raise them.", "Branches are counted from the lowest at each wavevector.", "The phonons' mesh has 729 wavevectors, and a listed mode's share of the heat is that of all its equivalent wavevectors together. The modes nearest Γ also stand for the longer waves that the mesh misses, so their shares, and those of the lowest frequencies, depend on the mesh.", "Tunnelling between branches is in the conductivity, and is left out of the shares of the heat and of the medians. Tunnelling isn't calculated again for any figure in grains, with one isotope or without four-phonon scattering.", "The grains' walls are taken to scatter every phonon.", "The heat capacity and the diffusivity too are the vibrations' alone.", "The supercells' electrons are smeared by 0.2 eV, which weakens any anomaly that comes from the Fermi surface.", "Wavevectors q are in the reciprocal axes of the conventional cell."], "caution": "Some of these results are doubtful; see the notes after them.", "values": {"conductivity_W_per_m_K": 23, "isotopically_pure_conductivity_W_per_m_K": 24, "conductivity_in_100_nm_grains_W_per_m_K": 13, "lattice_thermal_diffusivity_mm2_per_s": 8.0, "isochoric_heat_capacity_MJ_per_m3_K": 2.86, "heat_carriers": {"median_free_path_nm": 67, "median_speed_km_per_s": 4.5, "median_lifetime_ps": 16, "percent_of_heat_capacity_that_carries_half_the_heat": 1.3}, "frequency_below_which_heat_is_carried_cm-1": {"50%": 118, "90%": 205}, "percent_of_heat_by_frequency_cm-1": {"0 to 75": 30, "75 to 100": 8, "100 to 125": 17, "125 to 150": 19, "150 to 175": 9, "175 to 200": 6, "200 to 225": 7, "over 225": 5}, "percent_of_heat_by_branch": {"1": 20, "2": 29, "3": 34, "4": 3, "5": 3, "6": 4, "7 to 36": 7}, "modes_that_carry_the_most_heat": [{"branch": 3, "at": "q = (1/9, 1/9, 1/9)", "equivalent_wavevectors": 8, "frequency_cm-1": 61, "speed_km_per_s": 8.1, "lifetime_ps": 46, "percent_of_heat": 6.9}, {"branch": 3, "at": "q = (2/9, 0, 0)", "equivalent_wavevectors": 6, "frequency_cm-1": 58, "speed_km_per_s": 6.6, "lifetime_ps": 66, "percent_of_heat": 4.7}, {"branch": 3, "at": "q = (1/3, 1/9, 1/9)", "equivalent_wavevectors": 24, "frequency_cm-1": 105, "speed_km_per_s": 7.0, "lifetime_ps": 16, "percent_of_heat": 3.9}, {"branch": 1, "at": "q = (1/3, 1/9, 1/9)", "equivalent_wavevectors": 24, "frequency_cm-1": 60, "speed_km_per_s": 5.1, "lifetime_ps": 24, "percent_of_heat": 3.1}, {"branch": 3, "at": "q = (1/3, 1/3, 1/9)", "equivalent_wavevectors": 24, "frequency_cm-1": 138, "speed_km_per_s": 5.9, "lifetime_ps": 20, "percent_of_heat": 3.1}, {"branch": 2, "at": "q = (5/9, 1/3, 1/9)", "equivalent_wavevectors": 48, "frequency_cm-1": 118, "speed_km_per_s": 4.5, "lifetime_ps": 14, "percent_of_heat": 2.5}, {"branch": 3, "at": "q = (4/9, 2/9, 0)", "equivalent_wavevectors": 24, "frequency_cm-1": 134, "speed_km_per_s": 5.5, "lifetime_ps": 18, "percent_of_heat": 2.4}, {"branch": 3, "at": "q = (4/9, 2/9, 2/9)", "equivalent_wavevectors": 24, "frequency_cm-1": 152, "speed_km_per_s": 5.4, "lifetime_ps": 19, "percent_of_heat": 2.4}], "heat_capacity_weighted_anharmonic_linewidth_percent_of_frequency": 1.2, "cubic_forces_at_classical_thermal_displacements_percent_of_harmonic": 17, "four_phonon_percent_of_heat_carrying_phonons_scattering": 5, "tunnelling_percent_of_conductivity": 2}, "structure": {"origin_choice": 2, "cell": {"a": 8.621}, "sites": [["Ti", "32e", 0.2437, 0.2437, 0.2437], ["C", "16c", 0, 0, 0]], "relaxed_in": "r²SCAN", "starting_structure": "a calculated one from the Materials Project"}, "ground_state": {"method": "r²SCAN", "program": "dft", "energy_above_hull_meV_per_atom": 5, "magnetic_order": "none"}, "notes_on_the_results": {"notes": ["Its phonons live so long that scattering by electrons, which is left out, may well dominate. So the conductivity may be several times too high, and fall too fast with temperature.", "The conductivity would be 5% higher without four-phonon scattering, and 2% lower in the relaxation-time approximation.", "Our own correction for the longest sound waves, which phono3py's mesh samples poorly, gives 10% of the conductivity.", "A separate calculation of its harmonic spectrum, by frozen waves, found no imaginary mode at its own wavevectors."]}, "run_times": {"this_property": ["Drawing of randomly displaced supercells: 1 s on 4 vCPUs (AMD EPYC).", "r²SCAN single point, 52 runs: from 13 s (36 atoms, 36 k-points) to 1.8 min (60 atoms, 32 k-points) on 16 vCPUs, summing to 44 min.", "phono3py and FourPhonon, phonon Boltzmann transport with three-phonon scattering and randomly sampled four-phonon processes, after a fit of force constants to given forces (12 atoms, 729 three-phonon q-points): 66 s on 16 vCPUs (AMD EPYC).", "Together these used 12 vCPU-hours."]}}